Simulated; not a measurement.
{"subject": "Diffusion of one Cu adatom on two layers of pseudomorphic Pt on Ir(111)", "series": ["Adatoms on two layers of pseudomorphic Pt on Ir(111), in which the adatom changes", "Cu adatoms on Ir(111), with a pseudomorphic cap beneath them, in which the cap changes"], "substrate": "The cell has Ir₄₈Pt₃₂ and one adatom, in 10.84 × 10.84 Å at 60°, and is 24.4 Å high. It was cut from the fcc crystal (a = 3.834 Å in r²SCAN+rVV10), with close-packed rows along x, and its lowest 32 atoms are held. The added element's arrangement is a chosen model, begun on the sites that continue the metal's own stacking, and wasn't compared with others, such as mixed, clustered or misfitted ones. The clean slab was relaxed in each semilocal method, also from one random shake, which found nothing lower by over 0.02 eV. No other reconstruction was tried, whatever the real face does.", "method": {"r²SCAN+rVV10": "Plane-wave PAW in the DFT code, with a cutoff of 570 eV (the middle of a smooth one), 3 × 3 k-points centred on Γ, Gaussian smearing of 0.15 eV extrapolated to zero, and a dipole correction. Sites and saddles were run without spin, unless a test of each found a lower magnetic state. Each site and saddle is converged to 0.03 eV/Å on DFT's own forces, and each saddle's DFT curvature along its path is negative or nearly zero, unless a doubt says otherwise. Forces had an SCF tolerance of 1e-6 eV an atom, which is looser than the default. Each energy had the default, and the program's search for lower electronic states.", "PBEsol": "Converged in the same way at its own lattice constant (-0.1%), with a cutoff of 420 eV. Its points began at r²SCAN+rVV10's, and it had no search of its own for other sites or paths.", "RPBE": "Converged in the same way at its own lattice constant (+1.4%), with a cutoff of 420 eV. Its points began at r²SCAN+rVV10's, and it had no search of its own for other sites or paths.", "search": "The learned potential PET-MAD-S v1.6.0 and then PET-OMAD-S v1.0.0, corrected to this case's 9 r²SCAN+rVV10 points, proposed the structures. From 6 unlike places it found 2 sites and traced 2 paths between sites, and 4 exchanges with one surface atom, of which DFT followed the lowest if it came within about 0.6 eV of the hops. Every energy here is DFT's, but which sites a saddle joins, and the stability of each point in other directions, rest on that corrected potential. An exchange that DFT didn't follow can still end far below the adatom's lowest site.", "left_out": "The energies have no zero-point or thermal part, and no spin–orbit coupling. The cell is neutral, and the surface has no defects but those named."}, "known_errors": ["No measurement on a strained, capped, alloyed or partly covered metal was compared. Against 87 measured barriers on flat faces, mostly of metals, r²SCAN+rVV10's median error is 26% (0.08 eV), more often too high than too low, which misses our mark of 20%. Between cases that share an adatom or a substrate and differ by over 0.1 eV, it has the right order in 169 of 186 pairs, with a mean error of 47% of the mean difference. The measurements have errors too, and those of different laboratories sometimes differ severalfold. On the 67 that all three have, the median errors are 25% in r²SCAN+rVV10, 26% in PBEsol and 19% in RPBE.", "Against 26 measured adsorption energies of metal atoms, nearly all on metals, r²SCAN+rVV10's median error is 26% (0.53 eV; always guessing the measured median gives 15%), and it binds too strongly in 21. That misses our mark of 10%.", "A harder search from other starts, begun on another potential, was made for 24 random cases of this sort. It changed none of 31 barriers by over 0.03 eV, and 2 more had a value in only one of the searches. Rearranged structures are only met by chance, and it met one over 0.1 eV below the usual search's lowest in 1 of those cases. In one its lowest site was 1.6 eV (20%) higher.", "In 15 random cases on flat metals, two more layers with a finer k-mesh and more vacuum changed barriers by a mean of 0.01 eV (2% of their mean size) and at most 0.03 eV, and adsorption energies by a mean of 0.04 eV (1% or less of their mean size) and at most 0.14 eV. In 1 case the larger cell gave no barrier. In one more the two cells' lowest sites were unlike structures, 2.8 eV apart.", "In 11 random cases on flat metals, a wider cell changed barriers by a mean of 0.01 eV (3% of their mean size) and at most 0.07 eV, and adsorption energies by a mean of 0.04 eV (1% of their mean size) and at most 0.11 eV. In one more the two cells' lowest sites were unlike structures, 1.1 eV apart."], "meanings": "An adsorption energy is from the clean slab and the free atom, and is negative where the atom binds. A barrier for hopping is the highest saddle on the lowest route that was found from the adatom's lowest site to a copy of it, less that site's energy. A structure counts as rearranged, and not as a site, if an atom of the slab has left its place, or if the adatom lies over 2 Å below where it would touch the slab from above (by covalent radii).", "energies_eV": {"barrier for hopping, in the easiest direction": {"r²SCAN+rVV10": 0.164, "PBEsol": 0.161, "RPBE": 0.135}, "adsorption energy": {"r²SCAN+rVV10": -3.588, "PBEsol": -3.486, "RPBE": -2.647}}, "agreement_between_methods": ["The barrier for hopping spans 0.029 eV among these 3 methods, or 19% of their mean size.", "The adsorption energy spans 0.941 eV among these 3 methods, or 29% of their mean size.", "They agree on the sign of each energy that more than one of them gives."], "rates_per_second": {"about": "At 25, 100, 250 and 400 °C, for crossing one copy of that saddle from the site that its barrier counts from, by transition-state theory with no tunnelling or recrossing. Every method takes r²SCAN+rVV10's prefactors, which treat the adatom alone, on a held slab, as a quantum harmonic oscillator. The prefactors haven't been checked against measurements, and an error of 0.1 eV in a barrier changes a rate 49-fold at 25 °C and 5.6-fold at 400 °C.", "hopping, in the easiest direction": {"prefactor": "2.4e12, 2.4e12, 2.4e12, 2.4e12 (from vibrations of 3.1, 3.1 and 6.3 THz at the site, and 4.0 and 6.4 THz across the saddle)", "note": "The barrier is under 3 kT from 250 °C in RPBE, and from 400 °C in r²SCAN+rVV10 and PBEsol. The motion is then no longer by separate hops, and the rate is only a scale.", "r²SCAN+rVV10": "4.0e9, 1.5e10, 6.3e10, 1.4e11", "PBEsol": "4.5e9, 1.6e10, 6.7e10, 1.5e11", "RPBE": "1.2e10, 3.6e10, 1.2e11, 2.3e11", "fastest_over_slowest": "3.1, 2.5, 1.9, 1.6"}}, "routes_in_r²SCAN+rVV10": {"barrier for hopping, in the easiest direction": "Routes of this height span the whole plane. On the corrected potential one of them has 2 moves, of 1.6 and 1.6 Å, and advances by (-2.7, 0.0) Å."}, "sites_and_saddles_in_r²SCAN+rVV10": {"lowest site": {"place": "an fcc hollow (above no atom of the second layer)", "nearest_neighbours_A": "3 Pt at 2.48", "height_over_the_clean_slab's_outermost_atom_A": 1.91, "most_displaced_atom_of_the_slab": "Pt, by 0.05 Å", "adatom's_Bader_charge_e": 0.41, "adatom's_Hirshfeld_moment_muB": 0.0, "change_in_the_work_function_eV": -0.62, "atoms_around_the_adatom_A": "Cu 0.00 0.00 0.00; Pt -1.39 -0.80 -1.89; Pt 1.39 -0.80 -1.89; Pt 0.00 1.61 -1.89; Pt 0.00 -3.14 -1.90; Pt -2.72 1.57 -1.90; Pt 2.72 1.57 -1.90"}, "saddle of the hop": {"energy_over_the_lowest_site_eV": 0.164, "place": "a bridge", "nearest_neighbours_A": "1 Pt at 2.41, 1 Pt at 2.42", "height_over_the_clean_slab's_outermost_atom_A": 1.93, "most_displaced_atom_of_the_slab": "Pt, by 0.08 Å", "adatom's_Bader_charge_e": 0.41, "adatom's_Hirshfeld_moment_muB": 0.0, "change_in_the_work_function_eV": -0.62, "adatom's_rough_share_of_the_motion_along_the_path": 0.95, "atoms_around_the_adatom_A": "Cu 0.00 0.00 0.00; Pt -1.42 0.04 -1.95; Pt 1.42 0.04 -1.96; Pt 0.00 -2.29 -1.85; Pt 0.00 2.37 -1.86; Pt 2.72 -2.32 -1.92; Pt -2.72 -2.32 -1.92; Pt 2.72 2.40 -1.92; Pt -2.72 2.40 -1.92"}, "other site 1": {"energy_over_the_lowest_site_eV": 0.044, "place": "an hcp hollow (above an atom of the second layer)", "nearest_neighbours_A": "1 Pt at 2.48, 2 Pt at 2.49", "height_over_the_clean_slab's_outermost_atom_A": 1.93, "most_displaced_atom_of_the_slab": "Pt, by 0.04 Å", "adatom's_Bader_charge_e": 0.41, "adatom's_Hirshfeld_moment_muB": 0.0, "change_in_the_work_function_eV": -0.62, "atoms_around_the_adatom_A": "Cu 0.00 0.00 0.00; Pt -1.39 0.80 -1.90; Pt 0.00 -1.60 -1.90; Pt 1.39 0.80 -1.90; Pt -2.72 -1.57 -1.92; Pt 2.72 -1.57 -1.92; Pt 0.00 3.14 -1.92"}}, "clean_surface": {"work_function_eV": {"r²SCAN+rVV10": 5.84, "PBEsol": 5.82, "RPBE": 5.56}, "top_layer's_d_band_centre_from_the_Fermi_level_eV": {"r²SCAN+rVV10": {"Pt": -2.44}}}, "free_atom": {"moment_muB": {"r²SCAN+rVV10": 1.0, "PBEsol": 1.0, "RPBE": 1.0}}, "run_times": ["r²SCAN+rVV10 relaxation of a bulk metal in the DFT code (1 atoms): 12 s on 8 vCPUs (AMD EPYC).", "r²SCAN+rVV10 relaxation of a clean slab (80 atoms): 810 s on 16 vCPUs (AMD EPYC).", "search for sites and paths on the learned potential PET-MAD-S v1.6.0 (81 atoms): 266 s on 8 vCPUs (AMD EPYC).", "r²SCAN+rVV10 single points that steer the search in the DFT code, 2 runs (81 atoms): 126 to 318 s each on 16 vCPUs (AMD EPYC, Intel Xeon).", "search for sites and paths on the learned potential PET-OMAD-S v1.0.0, corrected to the DFT points so far, 2 runs (81 atoms): 188 to 189 s each on 8 vCPUs (AMD EPYC).", "r²SCAN+rVV10 points that settle a minimum, and its search for lower states, in the DFT code, 2 runs (81 atoms): 844 to 1,800 s each on 16 vCPUs (AMD EPYC, AMD EPYC 9755).", "r²SCAN+rVV10 points that settle a saddle, and its search for lower states, in the DFT code (81 atoms): 2,479 s on 16 vCPUs (AMD EPYC 9755).", "r²SCAN+rVV10 single point of a clean slab, with the search for lower states, in the DFT code (80 atoms): 1,165 s on 16 vCPUs (AMD EPYC).", "r²SCAN+rVV10 states of a free atom in the DFT code (1 atoms): 40 s on 8 vCPUs (AMD EPYC).", "r²SCAN+rVV10 single points for the adatom's vibrations in the DFT code, 2 runs (81 atoms): 513 to 669 s each on 16 vCPUs (Intel Xeon, Intel Xeon 6975P-C).", "PBEsol relaxation of a bulk metal in the DFT code (1 atoms): 8 s on 8 vCPUs (AMD EPYC).", "PBEsol relaxation of a clean slab, 2 runs (80 atoms): 22 to 259 s each on 16 vCPUs (AMD EPYC).", "PBEsol single point of a clean slab, with the search for lower states, in the DFT code (80 atoms): 334 s on 16 vCPUs (AMD EPYC).", "PBEsol states of a free atom in the DFT code (1 atoms): 11 s on 8 vCPUs (AMD EPYC).", "PBEsol points that settle a minimum, and its search for lower states, in the DFT code, 2 runs (81 atoms): 377 to 484 s each on 16 vCPUs (AMD EPYC 9755, Intel Xeon).", "PBEsol points that settle a saddle, and its search for lower states, in the DFT code (81 atoms): 698 s on 16 vCPUs (AMD EPYC 9755).", "RPBE relaxation of a bulk metal in the DFT code (1 atoms): 9 s on 8 vCPUs (AMD EPYC).", "RPBE relaxation of a clean slab, 2 runs (80 atoms): 24 to 276 s each on 16 vCPUs (AMD EPYC).", "RPBE single point of a clean slab, with the search for lower states, in the DFT code (80 atoms): 299 s on 16 vCPUs (AMD EPYC).", "RPBE states of a free atom in the DFT code (1 atoms): 11 s on 8 vCPUs (AMD EPYC).", "RPBE points that settle a minimum, and its search for lower states, in the DFT code, 2 runs (81 atoms): 622 to 958 s each on 16 vCPUs (AMD EPYC 9755, Intel Xeon).", "RPBE points that settle a saddle, and its search for lower states, in the DFT code (81 atoms): 670 s on 16 vCPUs (Intel Xeon)."]}